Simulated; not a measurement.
{"formula": "Cu6Au8Ga", "space_group": "R-3", "property": "optical response and colour of a metal", "method": {"name": "r²SCAN", "program": "dft", "known_error": "In our tests on 21 metals, its reflectance near 633 nm missed the measured one by 4 percentage points in the median, but by 19 to 28 in copper, TiN and AuAl₂, and in an earlier test by 38 in VN."}, "notes": ["The spectrum is that of independent particles, without local fields or spin–orbit coupling. The free electrons' damping isn't calculated, but taken as 0.1 eV. The transitions between bands are smeared by 0.1 eV, and their lifetimes, which would smooth peaks and dips, are left out.", "A reflectance is a flat surface's at normal incidence, and the colour is that of its mirror reflection in daylight. They and ε are means over polarisations. The film is free-standing and has that mean ε, and the sunlight is AM1.5G. The sphere is far smaller than the wavelength, and a value for a range is a mean over photon energy.", "r²SCAN puts the filled d bands of Cu and Au too high, so any transitions from them begin too low, in a true metal by some tenths of an eV.", "The lowest plasmon is taken as the first energy at which ε₁ rises through zero with an ε₂ under 2, or under 5 if that zero is sharp."], "values": {"unscreened_plasma_energy_of_free_electrons_eV": 6.41, "least_unscreened_plasma_energy_over_polarisations_eV": 5.75, "polarisation_of_plasmon_and_onset": "across c", "lowest_plasmon_eV": null, "interband_onset_eV": null, "reflectance_percent": {"450 nm": 57, "550 nm": 65, "633 nm": 78, "650 nm": 80}, "permittivity_at_633_nm": {"ε1": -13, "ε2": 7.4}, "interband_ε2": {"0.5 eV": 153, "0.75 eV": 58, "1 eV": 30, "1.25 eV": 15, "1.5 eV": 8.6, "2 eV": 7.0, "3 eV": 7.4, "5 eV": 4.5}, "plasmonic_quality_−ε1/ε2_at_633_nm": 1.7, "colour_CIELAB": {"L*": 85, "a*": 4, "b*": 9, "C*": 10}, "sunlight_absorbed_by_an_opaque_piece_percent": 21, "daylight_through_a_10_nm_film_percent": 39, "width_of_hyperbolic_range_eV": 0.0, "absorption_of_a_small_sphere_in_water_um2_per_um3": {"400 to 700 nm": 26, "700 to 1350 nm": 1.6}, "mean_interband_ε2_from_800_to_2500_nm": 42}, "structure": {"cell": {"a": 7.314, "c": 15.728}, "sites": [["Cu", "18f", -0.0002, 0.3205, 0.9497], ["Au", "6c", 0, 0, 0.3345], ["Au", "18f", 0.006, 0.6752, 0.2163], ["Ga", "3a", 0, 0, 0]], "relaxed_in": "r²SCAN", "starting_structure": "a calculated one from the Alexandria database"}, "ground_state": {"method": "r²SCAN", "program": "dft", "energy_above_hull_meV_per_atom": 90, "magnetic_order": "none"}, "notes_on_the_results": {"notes": ["The free electrons' plasma energy is 6.41 eV (6.7 across c and 5.8 along c). The plasmon is given for light polarised across c, where the crystal conducts best. That polarisation's ε₁ first rises through zero at 7.71 eV, but with an ε₂ of 2.7 that is too damped to count as a plasmon. With such a loss a zero counts only if its width is under a fifth of its energy, and this one's width is more than that energy. That polarisation has no plasmon up to 23 eV.", "Up to 8 eV, the mean ε₂ of the transitions between bands has a local peak of 8.5 at 2.4 eV. For light polarised across c, the ε₂ of the transitions between bands is already over 1 at 0.3 eV, the lowest energy that is looked at, so no onset is given.", "The absorption of a small sphere of it in water has no strong, clear peak between 0.5 and 5 eV, but rises to 99 μm² per μm³ by 5 eV. The sphere's plasmon needs ε₁ near −3.5 and a small ε₂.", "From 7.57 eV to 7.71 eV, ε₁ is negative for one polarisation and positive for another. But to count as hyperbolic it has to be larger in size than ε₂ in both, and no such range is 0.05 eV wide. Within that stretch it comes nearest at 7.63 eV, where ε is −0.04 + 2.7i across c and 0.04 + 2.8i along c."]}, "run_times": {"this_property": ["r²SCAN single point with independent-particle optics (15 atoms, 324 k-points, 214 bands, k·p interpolation between the k-points): 1.9 min on 16 vCPUs (Intel Xeon)."]}}